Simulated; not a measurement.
{"formula": "SrLaPd2", "space_group": "Amm2", "property": "Bader charges", "method": {"name": "r²SCAN, with Bader's analysis of the density", "program": "our DFT code", "known_error": "In our tests on over 100 crystals, our DFT code's and VASP's mean charges of an element differed by 0.01 e in the median, and by about 0.3 e at most, in perchlorates, where our DFT code's match a calculation with all the electrons."}, "notes": ["A Bader charge is not an oxidation state: in a salt it's usually smaller, and in an alloy it also counts how the atoms share the space.", "Our own script averages the atoms' charges, and gives any maximum of the density on a bond between two like atoms of a non-metal or metalloid to those atoms.", "Electrons between the atoms, as in an electride, count as an atom's unless the density has a maximum there."], "structure": {"cell": {"a": 4.565, "b": 4.048, "c": 11.432}, "sites": [["Sr", "2a", 0, 0, 0], ["La", "2b", 0.5, 0, 0.2703], ["Pd", "2a", 0, 0, 0.7239], ["Pd", "2b", 0.5, 0, 0.567]], "relaxed_in": "r²SCAN", "starting_structure": "a calculated one from the Open Quantum Materials Database"}, "values": {"mean_charges_e": {"Sr": 1.29, "La": 1.4, "Pd": -1.35}, "mean_basin_volumes_Å3": {"Sr": 19.8, "La": 24.9, "Pd": 30.5}}, "ground_state": {"method": "r²SCAN", "program": "our DFT code", "energy_above_hull_meV_per_atom": 28, "magnetic_order": "none"}, "notes_on_the_results": {"notes": ["The remaining notes are on the crystal's structure and ground state.", "The crystal lies 28 meV per atom above another structure of this formula, one built by analogy with a form of LaThPd₂, in space group P2_1/m."]}, "run_times": {"this_property": ["Our DFT code, r²SCAN single point with Bader charges (4 atoms, 2,112 k-points): 1.8 min on 4 vCPUs (Intel Xeon)."]}}